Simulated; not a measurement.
{"formula": "AgVO3·H2O", "space_group": "Pnma", "property": "effective masses", "method": {"name": "r²SCAN+rVV10 without spin–orbit coupling or phonons, as the bare bands' conductivity masses, averaged over each edge's carriers at 300 K", "program": "The DFT code and BoltzTraP2 26.3.1"}, "notes": ["The layers lie in the ab plane.", "A carrier's mass is the harmonic mean over directions.", "The distance to the next band is the least at one k-point, among the states within 0.1 eV of the edge.", "Values are capped at 50 mₑ. A heavier mass is only rough, and the interpolation's noise can make it far too light.", "Coordinates of k are in the reciprocal axes of the conventional cell.", "The remaining notes are on the crystal's structure and ground state.", "r²SCAN+rVV10 puts Cu's and Ag's filled d levels too high, so such a compound's gap is typically 0.8 to 1.5 eV too narrow, and can close."], "caution": "Some of these results are doubtful; see the notes after them.", "structure": {"cell": {"a": 6.565, "b": 3.69, "c": 15.382}, "sites": [["Ag", "4c", 0.0861, 0.25, 0.0941], ["V", "4c", 0.3804, 0.25, 0.9387], ["O", "4c", 0.0842, 0.25, 0.4685], ["O", "4c", 0.1243, 0.25, 0.9453], ["O", "4c", 0.1995, 0.25, 0.2282], ["O", "4c", 0.4513, 0.25, 0.8372], ["H", "8d", 0.1427, 0.0449, 0.2608]], "relaxed_in": "r²SCAN+rVV10", "starting_structure": "a measured one from the Crystallography Open Database"}, "values": {"electron_mass_mₑ": 9.1, "electron_masses_by_direction_mₑ": {"along b": 4.1, "along a": 12, "along c": "over 50"}, "electron_mass_within_layers_mₑ": 6.2, "electron_density_of_states_mass_mₑ": 15, "effective_density_of_conduction_states_at_300_K_per_cm3": 1.5e+21, "conduction_bottom_at": "near k = (0.46, 0.4, 0)", "distance_to_the_next_conduction_band_eV": 0.0, "hole_mass_mₑ": 15, "hole_masses_by_direction_mₑ": {"along b": 11, "along a": 15, "along c": 25}, "hole_mass_within_layers_mₑ": 13, "hole_density_of_states_mass_mₑ": 17, "effective_density_of_valence_states_at_300_K_per_cm3": 1.8e+21, "valence_top_at": "Γ", "distance_to_the_next_valence_band_eV": 0.0}, "ground_state": {"method": "r²SCAN+rVV10", "program": "dft", "energy_above_hull_meV_per_atom": 57, "magnetic_order": "none"}, "notes_on_the_results": {"notes": ["Electrons, whose edge lies at a point near k = (0.46, 0.4, 0): 4.12 mₑ along b, 12.2 along a and 190 along c, with a harmonic mean of 9.09. Within the layers the mass runs from 4.12 mₑ along b to 12.2 along a, with a harmonic mean of 6.16. Their density-of-states mass, with all bands and valleys, is 15.4 mₑ. Two bands meet at the edge.", "The remaining notes are on the crystal's structure and ground state.", "The crystal's relaxation moved far from the starting structure.", "Its volume ends 9% smaller and its cell's a ends 8% shorter than in the measured structure from which it began. The calculation leaves out thermal and zero-point expansion."], "on_the_method": {"known_error": "We have no test on bands as narrow as its electrons' and holes', whose masses depend strongly on the functional, and whose real carriers often hop as small polarons."}}, "run_times": {"this_property": ["r²SCAN+rVV10 single point with band energies, 5 runs (32 atoms, 24 k-points): from 11 s (bands at 36 k-points) to 44 s (bands at 320 k-points) on 16 vCPUs (AMD EPYC), summing to 2.3 min.", "r²SCAN+rVV10 single point with band energies (32 atoms, 24 k-points, bands at 2 k-points): 16 s on 4 vCPUs (AMD EPYC).", "BoltzTraP2, band interpolation and Boltzmann transport (32 atoms, 8 bands, 282 irreducible k-points): 4 s on 4 vCPUs (AMD EPYC).", "Together these used 38 vCPU-minutes."]}}